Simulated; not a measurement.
{"formula": "Cs3Mn2Br7", "space_group": "I4/mmm", "property": "magnetic ground state among collinear orders", "method": {"name": "r²SCAN+U+rVV10 (U = 1.7 eV on Mn)", "program": "dft", "known_error": "On oxides and halides with a U in our tests, it told rightly whether a magnet has a net moment or is an antiferromagnet in 158 of 184, missed measured ordered moments by 0.3 μB on average, and gave an order to 10 of 11 that really have none. Its competing phases and elements may have used any of our builds. Put on one zero, their energies agreed within 0.13 meV per atom in nine of ten, but about one magnetic run in fifty ended in another state."}, "notes": ["The moments are spins alone, and a site's is that within a sphere whose radius is about 0.4 of its atom's shortest bond.", "In our tests on five chlorides and bromides, the gap in r²SCAN with a U was up to 1.5 eV too narrow."], "caution": "Some of these results are doubtful; see the notes after them.", "structure": {"cell": {"a": 5.381, "c": 28.224}, "sites": [["Cs", "2a", 0, 0, 0], ["Cs", "4e", 0, 0, 0.1817], ["Mn", "4e", 0, 0, 0.4029], ["Br", "2b", 0, 0, 0.5], ["Br", "4e", 0, 0, 0.309], ["Br", "8g", 0, 0.5, 0.0935]], "relaxed_in": "r²SCAN+U+rVV10 (U = 1.7 eV on Mn)", "starting_structure": "a calculated one from the Alexandria database"}, "values": {"magnetic_order": "antiferromagnetic", "kind_of_order_is_decided_in_this_method": true, "net_moment_μB_per_formula_unit": 0.0, "site_moments_μB": {"Mn": [4.52, -4.52]}, "list_of_orders": [{"order": "the ground state's order (spins opposed in all of the Mn–Mn pairs at 5.38 Å, all at 5.48 Å and half at 9.43 Å)", "energy_meV_per_magnetic_atom": -27}, {"order": "spins opposed in all of the Mn–Mn pairs at 5.38 Å, none at 5.48 Å and half at 9.43 Å", "energy_meV_per_magnetic_atom": -25}, {"order": "spins opposed in half of the Mn–Mn pairs at 5.38 Å, all at 5.48 Å and half at 9.43 Å", "energy_meV_per_magnetic_atom": -18.1}, {"order": "spins opposed in half of the Mn–Mn pairs at 5.38 Å, none at 5.48 Å and half at 9.43 Å", "energy_meV_per_magnetic_atom": -14.1}, {"order": "parallel spins", "energy_meV_per_magnetic_atom": 0}]}, "ground_state": {"method": "r²SCAN+U+rVV10", "program": "dft", "energy_above_hull_meV_per_atom": 14}, "notes_on_the_results": {"notes": ["By their coarse meshes of k-points, the list's energies can be several meV off.", "Spins are opposed in all of the Mn–Mn pairs at 5.38 Å and in all at 5.48 Å. The pairs that Br bridges at over 140° are Mn–Br–Mn at 5.38 Å (176°) and 5.48 Å (180°), all opposed.", "This is the lowest state found from eight collinear starts. The list's distances and energies, per Mn, are from rougher runs with fewer k-points, on the structure relaxed from parallel spins. With the full k-points, and relaxed only where that promised a gain, this state lies 26 meV per Mn below parallel spins. Relaxing this order promised next to no gain, so its structure is the one to which the parallel start relaxed. The list leaves out further states, from −6.5 up."]}}